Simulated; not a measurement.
{"formula": "EuWO4", "space_group": "I4_1/a", "property": "the electronic and static permittivities, Born charges and optical vibrations at Γ", "method": {"name": "the dielectric response, starting from the crystal as relaxed in r²SCAN", "program": "our DFT code", "run_in": "PBEsol+U", "as_run": ["In r²SCAN the gap is under 0.3 eV, so the crystal was relaxed again in PBEsol+U, with a U of 8.8 eV on Eu and 6.2 eV on W. Its cell is then 1.9% larger, and its gap on the k-mesh is 3.40 eV."], "by_quantity": ["birefringence: PBEsol+U, of the electrons alone, at long wavelengths, on the crystal relaxed again in that, with a U of 8.8 eV on Eu and 6.2 eV on W; in size", "electronic permittivity, static permittivity: PBEsol+U, on the crystal relaxed again in that, with a U of 8.8 eV on Eu and 6.2 eV on W", "refractive index: PBEsol+U, of the electrons alone, at long wavelengths, on the crystal relaxed again in that, with a U of 8.8 eV on Eu and 6.2 eV on W"], "in_general": "Perturbation theory gives the electronic permittivity and, except in most magnets, the Born charges. Where it can't take the ground state's functional, another stands in. Harmonic vibrations give the ions' part. Against measurements, r²SCAN's electronic permittivity was typically 5% off (HSE06's 2%), at worst 31% high or 66% low, and the top frequency 3%. Across 120 crystals, r²SCAN's static permittivity was typically 4% off below 20, and 21% above. Our DFT code gives the electrons' response and force constants. A repeat uses VASP. Our own scripts take slopes where runs give only forces or Berry phases, impose symmetry and sum rules, find the modes, and apply Gonze and Lee's formulas.", "caveats": ["In our tests on other crystals, without a U, PBEsol's electronic permittivity was typically 10% above measurement, and more at narrow gaps."]}, "notes": ["Our DFT code calculated the response to a field and the vibrations at Γ by perturbation theory in PBEsol+U, for the relaxed crystal, in its magnetic order."], "caution": "Some of these results are doubtful; see the notes after them.", "structure": {"origin_choice": 2, "cell": {"a": 5.38, "c": 11.735}, "sites": [["Eu", "4a", 0, 0.25, 0.125], ["W", "4b", 0, 0.25, 0.625], ["O", "16f", 0.147, 0.012, 0.7085]], "relaxed_in": "r²SCAN", "starting_structure": "a calculated one from the Open Quantum Materials Database"}, "values": {"electronic_permittivity": 3.97, "static_permittivity": 10.2, "refractive_index": 1.992, "birefringence": 0.001, "lowest_optical_vibration_at_Γ_in_cm⁻¹": 66, "highest_vibration_at_Γ_without_the_longitudinal_shift_in_cm⁻¹": 907, "highest_vibration_at_Γ_with_the_longitudinal_shift_in_cm⁻¹": 907}, "notes_on_the_results": {"notes": ["In r²SCAN the gap is under 0.3 eV, so the crystal was relaxed again in PBEsol+U, with a U of 8.8 eV on Eu and 6.2 eV on W. Its cell is then 1.9% larger, and its gap on the k-mesh is 3.40 eV. In our tests on other crystals, without a U, PBEsol's electronic permittivity was typically 10% above measurement, and more at narrow gaps.", "Electronic permittivity ε∞, with the ions held: 3.97 in the plane of a and b and 3.96 along c, with a mean of 3.97. Well below the gap and above the vibrations, the mean gives a refractive index of 1.992, and the birefringence is 0.001, with the lower index for a field along c.", "Born charges in e, as means over directions: Eu +2.94, W +4.59, O −1.88 (principal values −3.32, −1.25 and −1.07).", "Static permittivity, with the ions free and the cell held: 10.8 in the plane of a and b and 9.03 along c, with a mean of 10.2. Of the 6.24 that the ions add to the mean, 3.22 comes from the vibration at 119 cm⁻¹ (kinetic energy 50% Eu, 34% O and 17% W), 0.76 from that at 230 cm⁻¹ (91% O) and 0.65 from that at 785 cm⁻¹ (88% O and 12% W). The lowest vibration that adds 0.1 or more is at 118 cm⁻¹ (60% Eu and 35% W), and adds 0.54. The polar vibrations' mean frequency, weighted by what each adds and taken over inverse squares, is 146 cm⁻¹.", "Optical vibrations at Γ, without the longitudinal shift, run from 66 to 907 cm⁻¹, and number 33. The lowest one's kinetic energy is 74% W, 13% Eu and 13% O, and the highest one's 100% O. With the field that a long polar wave brings, the polar vibrations reach 881 cm⁻¹ at most, so the highest frequency is still the 907 of one that isn't polar."], "on_the_method": {"caveats": ["The U on europium was fitted here to EuO's measured band gap, on which the electrons' permittivity depends, though not to any measured permittivity."]}}, "run_times": {"this_calculation": ["Our DFT code, r²SCAN+U single point, 2 runs (12 atoms, spin-polarised): 13 s (75 k-points) and 25 s (245 k-points) on 4 vCPUs (Intel Xeon).", "Our DFT code, r²SCAN+U single point (12 atoms, 256 k-points, spin-polarised): 6 s on 16 vCPUs (AMD EPYC).", "Our DFT code, r²SCAN+U relaxation (12 atoms, 128 k-points, spin-polarised, 5 steps): 10 s on 16 vCPUs (AMD EPYC).", "Our DFT code, PBEsol+U single point, 2 runs (12 atoms, spin-polarised): 12 s (245 k-points) and 17 s (75 k-points) on 4 vCPUs.", "Our DFT code, PBEsol+U relaxation (12 atoms, 75 k-points, spin-polarised, 6 steps): 11 s on 4 vCPUs (AMD EPYC).", "Our DFT code, PBEsol+U single point with band energies (12 atoms, 245 k-points, bands at 50 k-points, spin-polarised): 5 s on 16 vCPUs (AMD EPYC).", "Our DFT code, PBEsol+U single point with band energies (12 atoms, 245 k-points, bands at 8 k-points, spin-polarised): 12 s on 4 vCPUs (AMD EPYC).", "Our DFT code, PBEsol+U DFPT Γ-point phonons, permittivity and Born charges with their ground state (12 atoms, 75 k-points, spin-polarised): 1.8 min on 16 vCPUs (AMD EPYC).", "Together these used 41 vCPU-minutes."]}}